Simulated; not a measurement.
{"formula": "YInO3", "space_group": "P6_3/mmc", "property": "refractive index and optical absorption", "method": {"name": "r²SCAN by independent particles, moved to HSE06's gap, without excitons, local fields, phonons or spin–orbit coupling", "program": "dft", "known_error": "In our tests on 54 crystals with direct gaps over 1.2 eV, it missed the refractive index measured below the gap by 3% on average, while Abbe numbers were about a quarter too high, and absorption near the edge was often only half the measured."}, "notes": ["The onsets share the error of HSE06's gap. In our tests on 31 oxides and halides of Zn, Cd, Ga, In, Ge, Sn or Sb, HSE06's gap was nearly always narrower than the measured one, by 0.55 eV on average.", "The remaining notes are on the crystal's structure and ground state.", "The gap in r²SCAN is typically 20 to 30% too narrow, by our tests."], "caution": "The crystal's structure or ground state is in some doubt; see the notes after the results.", "values": {"refractive_index_at_long_wavelengths": 1.93, "electronic_permittivity": 3.73, "refractive_index_at_589_nm": 1.97, "refractive_index_at_589_nm_by_polarisation": {"across c": 1.98, "along c": 1.96}, "birefringence_at_long_wavelengths": 0.022, "birefringence_at_589_nm": 0.018, "abbe_number": 29, "onset_of_direct_absorption_at_1_per_μm_eV": 3.96, "onset_above_band_gap_eV": 0.38, "onset_of_direct_absorption_at_10_per_μm_eV": 4.63, "direct_absorption_at_589_nm_per_μm": 0, "efficiency_of_an_ideal_solar_cell_0.5_μm_thick_by_direct_absorption_percent": 0.0}, "structure": {"cell": {"a": 3.639, "c": 12.33}, "sites": [["Y", "2a", 0, 0, 0], ["In", "2c", "1/3", "2/3", 0.25], ["O", "2b", 0, 0, 0.25], ["O", "4f", "1/3", "2/3", 0.0789]], "relaxed_in": "r²SCAN", "starting_structure": "a calculated one from the Alexandria database"}, "ground_state": {"method": "r²SCAN", "program": "dft", "energy_above_hull_meV_per_atom": 26, "magnetic_order": "none"}, "notes_on_the_results": {"notes": ["Every transition is moved up by 0.99 eV, which makes the least direct gap 3.96 eV, as in HSE06. The band gap in HSE06 is 3.58 eV, and without phonons nothing is absorbed between the two.", "The transition across r²SCAN's least direct gap, at Γ, is allowed: its Kane energy 2|p|²/m is 5.45 eV, as a mean over polarisations (5.0 across c and 6.4 along c). That is summed over the 5 transitions within about 0.03 eV of the lowest.", "Up to 11 eV, the mean ε₂, smoothed, has peaks of 2.2 at 5.6 eV, 4.7 at 7.9 eV and 5.1 at 10.3 eV.", "The remaining notes are on the crystal's structure and ground state.", "Another structure of this formula, a measured one (COD 4031663) in space group P6_3cm, lies 22 meV per atom below the crystal."]}, "run_times": {"this_property": ["HSE06 single point with band energies (10 atoms, 98 k-points, bands at 6 k-points): 16 s on 16 vCPUs (AMD EPYC).", "r²SCAN single point with independent-particle optics, 2 runs (10 atoms, 192 k-points): 8 s (1 k-point for the optics, 27 empty bands) and 2.2 min (41 empty bands) on 4 vCPUs (AMD EPYC).", "Together these used 14 vCPU-minutes."]}}